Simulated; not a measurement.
{"formula": "CoTi2O2(PO4)2", "space_group": "P2_1/c", "property": "surface energy and band edges", "of": {"face": "(1 0 0)", "terminations": ["half a plane of Co, with O at 0.37 Å beneath it as cut", "half a plane of Co, with O at 0.37 Å beneath it as cut"]}, "method": {"name": "r²SCAN+U (U = 2.3 eV on Co and 1.4 eV on Ti) on a slab, with HSE06 for the band edges that are marked so", "program": "dft", "known_error": "Magnets with a gap are untested, and on ten faces of other crystals ionisation energies were on average 0.8 eV too low in r²SCAN and 0.4 eV off in HSE06, and up to 1.7 and 1.1 too low. No slab in those tests had a U."}, "notes": ["The slab was started in the crystal's magnetic order, and no other was tried at the face.", "The band edges are the crystal's own, and leave out the face's states in the gap, which either side may hold.", "The moments are sizes, for each element's outermost atoms, however deep those lie. Each is within a sphere whose radius is about 0.4 of its atom's shortest bond, so a change in that bond at the face changes the value by that alone.", "The cut leaves half of one plane on each side, and a face that ends in a whole plane can have very different values.", "The cut breaks 11.1 Co–O (2.08 to 2.09 Å) and 7.4 Ti–O (2.12 Å) bonds per nm², for the two new faces together.", "The slab's two sides end in the same planes, but their atoms may lie differently, so its energy and stress are their means, and any pair of numbers has one for each.", "The slab is bare and stoichiometric. A learned potential (PET-OMat) chose its cut and starting positions, from which r²SCAN+U relaxed it, with its middle held. A reconstruction may have been missed.", "The remaining notes are on the crystal's structure and ground state.", "In our tests on oxides, the gap in r²SCAN with a U missed measured ones by 0.5 eV on average, and was about as often too wide as too narrow.", "r²SCAN+U can choose the wrong magnetic order, or give one to a crystal that really has none."], "caution": "Some of these results are doubtful; see the notes after them.", "structure": {"cell": {"a": 7.364, "b": 7.393, "c": 7.298, "beta": 119.11}, "sites": [["Co", "2a", 0, 0, 0], ["Ti", "4e", 0.267, 0.2231, 0.791], ["P", "4e", 0.2463, 0.6239, 0.9963], ["O", "4e", 0.0574, 0.7495, 0.4081], ["O", "4e", 0.2235, 0.0027, 0.3182], ["O", "4e", 0.2327, 0.1629, 1.0039], ["O", "4e", 0.2576, 0.5111, 0.1775], ["O", "4e", 0.4411, 0.7401, 0.0746]], "relaxed_in": "r²SCAN+U (U = 2.3 eV on Co and 1.4 eV on Ti)", "starting_structure": "a calculated one from the Materials Project", "slab": {"atoms": 90, "thickness_A": 19.3, "surface_cell": {"a": 7.3, "b": 7.39, "gamma": 90.0}}}, "values": {"mean_surface_energy_J_per_m2": 1.04, "ionisation_energy_eV": [7.37, 8.1], "electron_affinity_eV": [4.25, 4.98], "ionisation_energy_hse06_eV": [7.92, 8.64], "electron_affinity_hse06_eV": [3.89, 4.61], "filled_surface_states_above_valence_top_eV": 0.31, "mean_tensile_surface_stress_averaged_over_directions_N_per_m": 0.8, "outer_atoms_move_out_from_slab_middle_A": [{"Co": -0.64}, {"Co": -1.13}], "moment_within_spheres_of_topmost_atoms_μB": [{"Co": 2.42}, {"Co": 2.45}], "their_moment_within_spheres_in_the_crystal_μB": [{"Co": 2.63}, {"Co": 2.63}]}, "ground_state": {"method": "r²SCAN+U", "program": "dft", "energy_above_hull_meV_per_atom": 0, "magnetic_order": "ferromagnetic", "kind_of_order_is_decided_in_this_method": false}, "notes_on_the_results": {"notes": ["Relaxing moves Co atoms by up to 1.3 Å, so the values are of a face that has rearranged, and may no longer end as it was cut.", "In HSE06 the crystal and the slab may have their open shells in different states, so its band edges are less sure.", "In the slab's middle, the orbitals that have a U started from the crystal's own filling. Near its faces they went on from a thinner slab's, which had started from that too. The free atoms were slightly shaken. Some or all of the outer Co ions ended in another filling than the crystal's. The outer ions' other fillings weren't searched, and one may lie lower.", "The remaining notes are on the crystal's structure and ground state.", "The magnetic order is undecided, since the lowest states are too close to rank with confidence."]}, "run_times": {"this_property": ["The learned potential PET-OMat, first guess at the structure, which DFT may not use (30 atoms): 17 s on 4 vCPUs (AMD EPYC).", "The learned potential PET-OMat, screening and relaxations of candidate slabs, 4 runs: from 2.6 min (at most 96 atoms, 1 face) to 11 min (at most 96 atoms, 10 faces) on 16 vCPUs (AMD EPYC), summing to 23 min.", "r²SCAN+U relaxation in a fixed cell, 8 runs (spin-polarised): from 33 s (30 atoms, 36 k-points, 6 steps) to 13 min (60 atoms, 9 k-points, cell with vacuum, 10 steps) on 16 vCPUs, summing to 36 min.", "r²SCAN+U single point, 10 runs (spin-polarised): from 15 s (30 atoms, 36 k-points) to 3.1 min (90 atoms, 9 k-points, cell with vacuum) on 16 vCPUs, summing to 8.7 min.", "r²SCAN+U single point with band energies, 3 runs (spin-polarised): from 21 s (30 atoms, 3×3×3 k-mesh, bands at 1 k-point) to 5.5 min (90 atoms, 9 k-points, bands at 20 k-points, cell with vacuum) on 16 vCPUs (Intel Xeon), summing to 11 min.", "r²SCAN+U single point with band energies (30 atoms, 20 k-points, bands at 1 k-point, spin-polarised): 31 s on 4 vCPUs (Intel Xeon).", "HSE06 single point with band energies (30 atoms, 20 k-points, bands at 1 k-point, spin-polarised): 97 s on 16 vCPUs (AMD EPYC).", "HSE06 single point, 2 runs (60 atoms, 4 k-points, spin-polarised, cell with vacuum): 2.0 to 2.9 h each on 16 vCPUs.", "Together these used 99 vCPU-hours.", "These runs were for 3 cuts of its faces together."]}}